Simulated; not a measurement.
{"formula": "BaCuSi2As3", "space_group": "Pnma", "property": "spin–orbit splittings at the band edges", "method": {"name": "r²SCAN with spin–orbit coupling", "program": "dft", "known_error": "In our tests on 11 semiconductors with no atom heavier than tellurium, r²SCAN's split-off energies were typically 5% under the measured ones (in Carrier and Wei, arXiv:cond-mat/0403409), while its gaps are usually too narrow, and its spin splittings have had only one test against measurement (Sakano et al., arXiv:1205.3005)."}, "notes": ["The bands, and so the gap, were made self-consistent with spin–orbit coupling, with no atom moved.", "The crystal has an inversion, which with time reversal keeps every level twofold, so no band's spins are split.", "Coordinates of k are in the reciprocal axes of the conventional cell."], "structure": {"cell": {"a": 13.529, "b": 10.498, "c": 4.562}, "sites": [["Ba", "4c", 0.247, 0.25, 0.0009], ["Cu", "4c", 0.0378, 0.25, 0.5584], ["Si", "8d", 0.0151, 0.5604, 0.7886], ["As", "4c", 0.4275, 0.25, 0.5129], ["As", "8d", 0.1325, 0.0513, 0.4984]], "relaxed_in": "r²SCAN", "starting_structure": "a calculated one from the Open Quantum Materials Database"}, "values": {"r²SCAN_gap_without_the_coupling_eV": 0.82, "r²SCAN_gap_with_the_coupling_eV": 0.82, "valence_top_at": "near k = (0.07, 0, 0.36)", "conduction_bottom_at": "Γ", "valence_spin_splitting_meV": 0, "valence_spin_splitting_coefficient_α_eV_Å": 0, "conduction_spin_splitting_meV": 0, "conduction_spin_splitting_coefficient_α_eV_Å": 0}, "ground_state": {"method": "r²SCAN", "program": "dft", "energy_above_hull_meV_per_atom": 2, "magnetic_order": "none"}, "notes_on_the_results": {"notes": ["Without the coupling, neither edge is a threefold level that lies clear of the other bands, so no split-off energy is given.", "The remaining notes are on the crystal's structure and ground state.", "At its size, the gap in r²SCAN is typically 20 to 40% too narrow, by our tests, and can be under half the real one."]}, "run_times": {"this_property": ["r²SCAN+SOC single point with band energies (28 atoms, 30 k-points, with a search for the band edges over many further k-points): 2.0 min on 16 vCPUs (Intel Xeon)."]}}